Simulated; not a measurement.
{"formula": "C28H22N2O18Sm2", "space_group": "P-1", "property": "point defect", "of": {"defect": "H vacancy", "site": ["H", "2i", 0.4283, 0.385, 0.9261]}, "method": {"name": "r²SCAN+rVV10 supercell at one k-point, searched from several starting structures in PBEsol, corrected for its size, and set against HSE06's band edges", "program": "VASP 6.6.1, with our DFT code for the band edges and the permittivity, and pydefect 0.10.1 for the correction"}, "notes": ["The remaining notes are on the crystal's structure and ground state.", "Sm is calculated as trivalent, with its 4f electrons held in the core, so their moment and levels are left out. Its PAW file is pslibrary's, regenerated with an added f projector that was set by agreement with VASP.", "Sm's empty 4f level may really lie below the conduction band, and narrow the gap.", "The gap in r²SCAN+rVV10 is usually too narrow, unless a real 4f level lies inside it."], "caution": "Some of these results are doubtful; see the notes after them.", "values": {"host_band_gap_eV": 4.06, "stable_charges": [0, -1], "transition_levels": [{"charges": "0/-1", "above_valence_band_eV": 2.99, "below_conduction_band_eV": 1.07}], "formation_energy_with_fermi_level_at_valence_band_top_eV": {"+1": 2.45, "0": 2.22, "-1": 5.21}, "formation_energy_with_fermi_level_in_mid_gap_eV": 2.22, "growth_for_these_energies": {"chemical_potentials_from_elements_at_0_K_eV": {"H": -0.42}, "in_equilibrium_with": ["the phases into which the crystal would decompose, in its place", "elemental C", "solid H₂O from the Materials Project", "solid (NH₄)₄(CO₃)(HCO₃)₂·H₂O from the Materials Project", "solid NH₄HCO₃ from the Materials Project"]}, "unpaired_electrons": {"0": 1, "-1": 0}, "capture_of_a_carrier": {"charge_before": -1, "captures": "hole", "zero_phonon_line_eV": 2.99, "relaxation_energy_eV": 0.72, "mean_phonon_energy_meV": 104, "huang_rhys_factor": null, "classical_barrier_to_nonradiative_capture_eV": 1.77, "emission_peak_if_radiative_eV": 2.26, "emission_width_at_300_K_eV": 0.66}}, "structure": {"cell": {"a": 7.218, "b": 8.42, "c": 11.875, "alpha": 74.45, "beta": 87.19, "gamma": 85.75}, "sites": [["N", "2i", 0.0102, 0.2074, 0.0659], ["H", "2i", 0.0885, 0.1143, 0.5622], ["H", "2i", 0.062, 0.1008, 0.3551], ["H", "2i", 0.1059, 0.3753, 0.8492], ["H", "2i", 0.0941, 0.305, 0.5313], ["H", "2i", 0.1387, 0.7251, 0.7969], ["H", "2i", 0.1827, 0.1319, 0.9399], ["H", "2i", 0.2072, 0.1582, 0.7176], ["H", "2i", 0.3635, 0.7515, 0.9133], ["H", "2i", 0.3937, 0.9537, 0.0837], ["H", "2i", 0.4152, 0.1343, 0.7429], ["H", "2i", 0.4283, 0.385, 0.9261], ["Sm", "2i", 0.3007, 0.6888, 0.496], ["C", "2i", 0.0217, 0.8007, 0.8186], ["C", "2i", 0.0424, 0.6273, 0.1324], ["C", "2i", 0.073, 0.4833, 0.3416], ["C", "2i", 0.0903, 0.1015, 0.2648], ["C", "2i", 0.1145, 0.7014, 0.0218], ["C", "2i", 0.1618, 0.1215, 0.0326], ["C", "2i", 0.1603, 0.5584, 0.2243], ["C", "2i", 0.2401, 0.9983, 0.235], ["C", "2i", 0.2774, 0.0229, 0.1128], ["C", "2i", 0.3058, 0.6946, -0.0004], ["C", "2i", 0.3535, 0.5572, 0.2048], ["C", "2i", 0.4066, 0.0429, 0.5148], ["C", "2i", 0.4228, 0.62, 0.0911], ["C", "2i", 0.4885, 0.4799, 0.3], ["O", "2i", 0.0178, 0.2132, 0.5733], ["O", "2i", 0.0844, 0.5714, 0.655], ["O", "2i", 0.164, 0.478, 0.4311], ["O", "2i", 0.2652, 0.9584, 0.5345], ["O", "2i", 0.2924, 0.1203, 0.7811], ["O", "2i", 0.335, 0.89, 0.3094], ["O", "2i", 0.4071, 0.1898, 0.517], ["O", "2i", 0.4284, 0.6546, 0.7011], ["O", "2i", 0.4819, 0.4464, 0.6218]], "relaxed_in": "r²SCAN+rVV10", "starting_structure": "a measured one from the Crystallography Open Database"}, "ground_state": {"method": "r²SCAN+rVV10", "program": "our DFT code", "energy_above_hull_meV_per_atom": 171, "magnetic_order_without_4f_moments": "none"}, "notes_on_the_results": {"notes": ["Charges from +3 to −1 were calculated, in a supercell of 144 atoms whose images lie 10.7 Å apart. There, at one mean-value k-point, away from Γ, VASP relaxed ten defect structures with PBEsol, and then, with r²SCAN+rVV10, the best at each charge that the defect held. A relaxation stops, often at its first step in the second functional, once it is predicted to gain under 4 meV more in the first or 8 meV in the second, and that gain is counted. One that runs out of steps may have up to 50 meV left. The size correction (after Kumagai and Oba) uses a static permittivity of 4.2 to 5.8 by axis. Of two sites it is on the one that is lowest at a charge of +1, by 0.35 eV in PBEsol. Its other charges were started only there, and on another site its levels may differ. Of the eleven sites that H has, only three were calculated.", "Aligned by the mean electrostatic potential, HSE06's valence-band top lies 0.39 eV below r²SCAN+rVV10's, and its conduction-band bottom 0.37 eV above r²SCAN+rVV10's, whose gap is 3.30 eV with the supercell's settings. The 4f electrons of Sm are held in the core, so any band edge, level or trapping that they would bring is left out. Unless it is said below, a deep level stays put while those edges move, so its depth changes by that edge's shift.", "No positive state was found to be stable in the gap (though the crossing (+1/0) lies only 0.23 eV inside the valence band).", "At a charge of 0, with one unpaired electron and 70% of the atoms' spin on one C, its nearest C (at first 1.08 Å away) moves about 0.05 Å outwards. At a charge of −1, its nearest C (at first 1.08 Å away) moves about 0.15 Å inwards.", "By these energies the crystal can't form from H₂, N₂ and O₂ at 1000 K and 1 bar (−0.71 eV for H, −1.03 eV for N and −1.10 eV for O), so, of the growths that its competing phases allow, the one that needs the least of those gases is taken, whether or not it is the best. These energies put the crystal 171 meV per atom above its competing phases of other formulas, so it is taken as level with them, which narrows the chemical potentials' range or fixes them.", "At a charge of −1 the defect can capture a hole from the valence-band top, which frees 2.99 eV. The atoms then move, by 3.0 amu^½ Å in mass-weighted distance, and give 0.72 eV to phonons, so the emission peaks at 2.26 eV. Of that relaxation, 0.21 eV is the correction for the cell's size, mostly for the ions' polarisation beyond it. The motion and its forces are only those within the cell. By the forces that set off that motion, the phonons' mean energy is 104 meV, and so the Huang–Rhys factor is 6.9. That makes the band 0.65 eV wide at half its height in the cold, and 0.66 eV at 300 K. The two states' parabolas cross 1.8 eV up, which is the classical barrier to capture without light. Any error in HSE06's gap passes into these energies. Stiff modes rule the phonons' mean energy, and far softer ones the atoms' motion, so that Huang–Rhys factor can't be trusted. The hole is taken from its band's edge, though by this method it first traps itself in this crystal, by perhaps 0.22 eV, which would lower the zero-phonon line by as much. In our tests in GaN, this method's emission peaks were 0.15 to 0.9 eV too low.", "It didn't settle on every site, so a lower one may have been missed.", "No growth is in equilibrium with so unstable a crystal. Its own atoms' chemical potentials are on average 0.17 eV higher than those that are used, and one element's may be many times that, which would shift the formation energies, but not the levels.", "HSE06 often makes so wide a gap too narrow, by a few tenths of an eV or, in the widest, by over 2 eV, so levels may lie further from one edge or both than is given, and one just inside the true gap may be missed. The edges' error also passes into the formation energies of charged states, and of those with a shallow or localised carrier."], "on_the_method": {"known_error": "This sort of defect wasn't checked systematically, but donors' levels deeper than 0.1 eV were 0.4 eV from measured ones on average, and anion vacancies' 0.6 eV; formation energies were 0.5 eV off for Schottky and Frenkel pairs, nearly all in halides, and a like calculation of neutral oxygen vacancies was 0.8 eV off."}}, "run_times": {"this_property": ["Our DFT code, r²SCAN single point, 2 runs (72 atoms): 28 s (18 k-points) and 67 s (72 k-points) on 16 vCPUs (Intel Xeon).", "Our DFT code, r²SCAN single point with band energies, 4 runs (72 atoms): from 26 s (18 k-points, bands at 15 k-points) to 76 s (18 k-points, bands at 96 k-points) on 16 vCPUs (Intel Xeon), summing to 3.5 min.", "Our DFT code, HSE06 single point with band energies (72 atoms, 12 k-points, bands at 4 k-points): 6.2 min on 32 vCPUs (Intel Xeon).", "Our DFT code, r²SCAN DFPT Γ-point phonons, permittivity and Born charges with their ground state (72 atoms, 18 k-points, 144-point k-mesh for the field's response in a reduced basis): 4.4 h on 16 vCPUs (Intel Xeon).", "pydefect, finite-size charge corrections, 11 runs: 2 to 4 s each on 4 vCPUs, summing to 35 s.", "Its runs, timed or not, include those on the perfect crystal, and any on an element, but not those behind its hull of competing phases."]}}